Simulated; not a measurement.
{"formula": "Ti2NbIn", "space_group": "P4/mmm", "property": "Bader charges", "method": {"name": "r²SCAN, with Bader's analysis of the density", "program": "our DFT code", "known_error": "In our tests on over 100 crystals, our DFT code's and VASP's mean charges of an element differed by 0.01 e in the median, and by about 0.3 e at most, in perchlorates, where our DFT code's match a calculation with all the electrons."}, "notes": ["A Bader charge is not an oxidation state: in a salt it's usually smaller, and in an alloy it also counts how the atoms share the space.", "Our own script averages the atoms' charges, and gives any maximum of the density on a bond between two like atoms of a non-metal or metalloid to those atoms.", "Electrons between the atoms, as in an electride, count as an atom's unless the density has a maximum there."], "caution": "The crystal's structure or ground state is in some doubt; see the notes after the results.", "structure": {"cell": {"a": 3.361, "c": 6.491}, "sites": [["Ti", "2g", 0, 0, 0.2271], ["Nb", "1c", 0.5, 0.5, 0], ["In", "1d", 0.5, 0.5, 0.5]], "relaxed_in": "r²SCAN", "starting_structure": "a calculated one from the Open Quantum Materials Database"}, "values": {"mean_charges_e": {"Ti": 0.85, "Nb": -0.73, "In": -0.96}, "mean_basin_volumes_Å3": {"Ti": 13.0, "Nb": 22.0, "In": 25.3}}, "ground_state": {"method": "r²SCAN", "program": "our DFT code", "energy_above_hull_meV_per_atom": 0, "magnetic_order": "antiferromagnetic", "kind_of_order_is_decided_in_this_method": false}, "notes_on_the_results": {"notes": ["The remaining notes are on the crystal's structure and ground state.", "The magnetic order is undecided, since the lowest states are too close to rank with confidence. DFT often gives a metal weak moments that the real one lacks, so this one's may not be real."]}, "run_times": {"this_property": ["Our DFT code, r²SCAN single point with Bader charges (8 atoms, 1,372 k-points, spin-polarised): 34 s on 16 vCPUs (AMD EPYC)."]}}